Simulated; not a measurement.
{"formula": "MgAgZn2", "space_group": "Pmmn", "property": "relaxed structure and formation energy", "method": {"name": "r²SCAN", "program": "dft", "known_error": "On alloys and other crystals with few anions or none in our tests, it missed measured formation enthalpies by 0.05 eV per atom and volumes by 1.5% on average. Its competing phases and elements may have used any of our builds. Put on one zero, their energies agreed within 0.13 meV per atom in nine of ten, but about one magnetic run in fifty ended in another state."}, "notes": ["A learned potential took the relaxation's first steps, and DFT finished it. No distortion of lower symmetry was looked for, except any that an order of spins or orbitals brings, so the crystal may be unstable against one.", "The hull is built from a list of measured and predicted phases of these elements, in the same method. Most of those were relaxed by a learned potential and then loosely by DFT, which in a few left the potential's cell as it was.", "In our tests the cohesive energies of 22 transition metals missed by 0.4 eV per atom on average, and a compound carries its elements' errors in proportion.", "The states at the Fermi level are averaged over about 0.1 eV.", "The formation energy is relative to hcp Mg, fcc Ag and hcp Zn.", "Our list of phases has no other structure of this formula, so none was compared."], "values": {"formation_energy_eV_per_atom": -0.104, "energy_above_hull_meV_per_atom": 41, "cohesive_energy_eV_per_atom": 1.98, "band_gap_eV": 0.0, "states_at_fermi_level_per_eV_per_atom": 0.23, "unenhanced_sommerfeld_coefficient_mJ_per_K2_per_mol_of_atoms": 0.54, "density_g_per_cm3": 6.82, "volume_Å3_per_atom": 16.01, "magnetic_order": "none", "dimensions_of_bonding": 3, "is_polar": false, "nearest_neighbours_Å": {"Zn–Zn": 2.74, "Ag–Zn": 2.75, "Mg–Ag": 2.79}, "neighbours": {"Mg": "4 Ag (2 at 2.79 and 2 at 2.85 Å) and 8 Zn (4 at 2.84, 2 at 2.85 and 2 at 2.89 Å) [anticuboctahedron]", "Ag": "8 Zn (2 at 2.75, 4 at 2.81 and 2 at 2.95 Å) and 4 Mg (2 at 2.79 and 2 at 2.85 Å) [anticuboctahedron]", "Zn": "4 Zn (2 at 2.74, 1 at 2.80 and 1 at 2.89 Å), 4 Ag (1 at 2.75, 2 at 2.81 and 1 at 2.95 Å) and 4 Mg (2 at 2.84, 1 at 2.85 and 1 at 2.89 Å) [anticuboctahedron]"}, "shortest_distances_of_other_pairs_Å": {"Mg–Mg": 3.94}, "lowest_mixture_of_other_formulas": [{"formula": "Mg2AgZn3", "space_group": "R-3m", "share_of_atoms": 0.692, "formation_energy_eV_per_atom": -0.176, "structure_is_from": "Alexandria"}, {"formula": "Ag6Zn7", "space_group": "R-3m", "share_of_atoms": 0.25, "formation_energy_eV_per_atom": -0.052, "structure_is_from": "Alexandria"}, {"formula": "MgAgZn", "space_group": "Imma", "share_of_atoms": 0.058, "formation_energy_eV_per_atom": -0.17, "structure_is_by_analogy": true}], "energy_above_that_mixture_meV_per_atom": 41}, "structure": {"origin_choice": 2, "cell": {"a": 4.536, "b": 5.694, "c": 4.96}, "sites": [["Mg", "2a", 0.25, 0.25, 0.1509], ["Ag", "2b", 0.25, 0.75, 0.1781], ["Zn", "4e", 0.25, 0.5038, 0.6546]], "relaxed_in": "r²SCAN", "before_relaxation": {"source": "a calculated one from the Open Quantum Materials Database", "space_group": "Pmmn", "origin_choice": 2, "cell": {"a": 4.568, "b": 5.761, "c": 5.026}, "sites": [["Mg", "2a", 0.25, 0.25, 0.1507], ["Ag", "2b", 0.25, 0.75, 0.1774], ["Zn", "4e", 0.25, 0.5031, 0.6551]]}}, "notes_on_the_results": {"notes": ["The relaxed crystal is itself among the listed phases, one from OQMD.", "No lower state came from starting with parallel spins."]}, "run_times": {"relaxation_and_ground_state": ["The learned potential PET-MAD, first guess at the structure, which DFT may not use (8 atoms): 11 s on 4 vCPUs (Intel Xeon).", "r²SCAN single point, 5 runs (8 atoms): from 9 s (252 k-points, light settings) to 16 s (252 k-points, spin-polarised, light settings) on 4 vCPUs (AMD EPYC), summing to 64 s.", "r²SCAN relaxation, 2 runs (8 atoms): 9 s (300 k-points, 6 steps) and 11 s (672 k-points, 5 steps) on 16 vCPUs (AMD EPYC).", "r²SCAN single point with band energies (8 atoms, 360 k-points, bands at 305 k-points): 8 s on 16 vCPUs (AMD EPYC).", "Together these used 12 vCPU-minutes."]}}